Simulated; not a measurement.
{"formula": "TaVO5", "space_group": "P4/n", "property": "Seebeck coefficient against doping and temperature", "of": {"carriers": "electrons"}, "method": {"name": "Boltzmann equation at a constant relaxation time, on HSE06's bands with spin–orbit coupling, as our own script fitted them to its levels and r²SCAN's", "program": "The DFT code and BoltzTraP2 26.3.1", "known_error": "In our only tests with gaps over 1 eV in r²SCAN, on three oxides and TiCoSb, whose gaps reach 2.2 eV, it fell short of all 14 measured coefficients, typically by a third."}, "notes": ["BoltzTraP2 interpolated the bands from 246 k-points that symmetry leaves distinct, and misses further points near the edges by about 1 meV.", "Each mass is that of one parabolic band with as many electrons and the same conductivity or Seebeck coefficient.", "While one sign of carrier conducts, the coefficient depends on how the relaxation time changes with energy, and not on its length. The second set of values has scattering in proportion to the density of states, which in doped crystals missed measurements by more, nearly always falling short, and sometimes had the wrong sign.", "The highest power factor is sought among the dopings of 10¹⁷ to 10²¹ per cm³ that give the coefficient the carriers' own sign, and leave the Fermi level within 0.5 eV of the gap.", "Doping only moves the Fermi level in the static crystal's bands, which is crude at 10²¹ per cm³. Phonon drag and polarons are left out, and whether the crystal can be so doped or so heated isn't calculated.", "The remaining notes are on the crystal's structure and ground state.", "In our tests on thirteen oxides of pentavalent V, the gap in r²SCAN was from 13% narrower than the measured one to 30% wider, and more often wider."], "caution": "Some of these results are doubtful; see the notes after them.", "values": {"net_doping_per_cm3": [1e+18, 1e+19, 1e+20, 1e+21], "seebeck_coefficient_microvolt_per_K": {"300 K": [-566, -369, -184, -50], "600 K": [-657, -459, -265, -91], "900 K": [-703, -505, -308, -123]}, "seebeck_coefficient_with_scattering_by_density_of_states_microvolt_per_K": {"300 K": [-507, -311, -135, -44], "600 K": [-609, -412, -223, -76], "900 K": [-664, -466, -272, -96]}, "seebeck_coefficient_by_axis_microvolt_per_K": {"a": {"300 K": [-566, -370, -185, -50], "600 K": [-658, -460, -266, -91], "900 K": [-703, -505, -308, -121]}, "c": {"300 K": [-536, -339, -149, -18], "600 K": [-611, -413, -219, -97], "900 K": [-704, -507, -318, -225]}}, "conductivity_over_relaxation_time_1e18_per_ohm_m_s": {"300 K": [0.028, 0.28, 2.8, 26], "600 K": [0.027, 0.27, 2.7, 26], "900 K": [0.027, 0.27, 2.6, 25]}, "conductivity_over_relaxation_time_by_axis_1e18_per_ohm_m_s": {"a": {"300 K": [0.041, 0.41, 4.1, 39], "600 K": [0.04, 0.4, 4.0, 38], "900 K": [0.039, 0.39, 3.9, 37]}, "c": {"300 K": [0.0024, 0.024, 0.22, 0.84], "600 K": [0.0017, 0.017, 0.16, 0.89], "900 K": [0.0014, 0.014, 0.14, 1.2]}}, "fermi_level_above_the_conduction_band_bottom_eV": {"300 K": [-0.1, -0.04, 0.03, 0.19], "600 K": [-0.26, -0.14, -0.02, 0.19], "900 K": [-0.44, -0.27, -0.08, 0.17]}, "conductivity_mass_in_electron_masses": {"300 K": [1.0, 1.0, 1.0, 1.1], "600 K": [1.0, 1.0, 1.0, 1.1], "900 K": [1.1, 1.1, 1.1, 1.1]}, "seebeck_mass_in_electron_masses": {"300 K": [1.8, 1.8, 1.8, 1.7], "600 K": [1.8, 1.8, 1.8, 1.6], "900 K": [1.7, 1.7, 1.7, 1.6]}, "highest_power_factor_over_relaxation_time_1e10_W_per_m_K2_s": {"300 K": 11, "600 K": 26, "900 K": 40}, "doping_at_that_power_factor_per_cm3": {"300 K": 3e+20, "600 K": 4e+20, "900 K": 6e+20}, "seebeck_coefficient_at_that_power_factor_microvolt_per_K": {"300 K": -123, "600 K": -150, "900 K": -161}, "gap_of_these_bands_eV": 3.32}, "structure": {"origin_choice": 2, "cell": {"a": 6.749, "c": 3.989}, "sites": [["Ta", "2c", 0.25, 0.25, 0.2886], ["V", "2a", 0.25, 0.75, 0], ["O", "2c", 0.25, 0.25, 0.7442], ["O", "8g", 0.0417, 0.719, 0.7636]], "relaxed_in": "r²SCAN", "starting_structure": "a calculated one from the Open Quantum Materials Database"}, "ground_state": {"method": "r²SCAN", "program": "dft", "energy_above_hull_meV_per_atom": 26, "magnetic_order": "none"}, "notes_on_the_results": {"notes": ["The bands are r²SCAN's, corrected by a fit to HSE06's own levels at 39 k-points. Near the edges the fit misses a point that is left out of it by about 2 meV, on average.", "The bands have a gap of 3.32 eV, against a gap of 2.30 eV in r²SCAN with spin–orbit coupling.", "Within 0.3 eV of their bottom, the conduction bands have minima at Γ (one valley).", "The values without an axis are for grains of all orientations side by side. It can conduct under 5% as well along c as it does at best, so the coefficient there is of little use.", "The remaining notes are on the crystal's structure and ground state.", "The crystal lies 26 meV per atom above another structure of this formula, a measured one (COD 1001386) in space group Pnma."]}, "run_times": {"this_property": ["r²SCAN+SOC single point with band energies, 7 runs (14 atoms, 48 k-points): from 9 s (bands at 9 k-points) to 46 s (bands at 72 k-points) on 16 vCPUs (Intel Xeon), summing to 2.8 min.", "Gaussian-process model of a hybrid's correction to the bands, 3 runs: 1 to 2 s each on 4 vCPUs (AMD EPYC), summing to 4 s.", "HSE06+SOC single point with band energies, 3 runs (14 atoms, 45 k-points, light settings): from 1.8 min (bands at 9 k-points) to 2.2 min (bands at 12 k-points) on 16 vCPUs (Intel Xeon), summing to 6.0 min.", "BoltzTraP2, band interpolation and Boltzmann transport (14 atoms, 12 bands, 246 irreducible k-points): 5 s on 4 vCPUs (AMD EPYC).", "BoltzTraP2, band interpolation and search for valleys (14 atoms, 12 bands, 246 irreducible k-points): 3 s on 4 vCPUs (AMD EPYC).", "Together these used 2.3 vCPU-hours."]}}